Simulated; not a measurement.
{"formula": "HfZr2Pt9", "space_group": "P4/mmm", "property": "orbital make-up of the electronic states", "method": {"name": "r²SCAN, with Löwdin's projections of the states", "program": "our DFT code", "known_error": "In our tests on 61 crystals, our DFT code and VASP agreed within 0.05 eV on a centre and 1 point on a share nine times in ten, but another choice of orbitals often changes a share by 10 to 60% of itself, and typically moves a centre by 0.1 eV, or by 0.3 for an early metal's d and 0.7 for a metal's p."}, "notes": ["Our DFT code projects the states on free atoms' orbitals, made orthogonal by Löwdin's method, and our own script averages over energy, so counts and shares are approximate.", "A shell's centre is the mean energy of the middle 80% of its filled states, over all its element's atoms, and its marks are the means around their 10% and 90% points. Its count includes its share of the bonds, so a formally empty shell has one too.", "Energies are from the Fermi level, and states are counted down to −12 eV, or −17 for Hf 5d and Zr 4d. A shell may have gaps between its marks, so its centre is a mean and needn't be a level. Weight in a distant band can pull a mark far out, and the centre too.", "Densities of states are of both spins, and are converged to about 5%, except beside narrow peaks and in dips. Those at the Fermi level are averaged over about 0.1 eV, so beside a steep edge they take in its tail.", "These states are calculated without spin–orbit coupling, which would split Hf 5d and Pt 5d."], "caution": "Some of these results are doubtful; see the notes after them.", "structure": {"cell": {"a": 4.017, "c": 12.051}, "sites": [["Hf", "1a", 0, 0, 0], ["Zr", "2g", 0, 0, 0.3331], ["Pt", "1c", 0.5, 0.5, 0], ["Pt", "2e", 0, 0.5, 0.5], ["Pt", "2h", 0.5, 0.5, 0.3328], ["Pt", "4i", 0, 0.5, 0.1657]], "relaxed_in": "r²SCAN", "starting_structure": "a calculated one from the Alexandria database"}, "values": {"filled_shells": {"Hf 5d": {"electrons_per_atom": 2.9, "centre_eV": -4.82, "lower_mark_eV": -7.3, "upper_mark_eV": -2.1}, "Zr 4d": {"electrons_per_atom": 2.9, "centre_eV": -4.69, "lower_mark_eV": -7.2, "upper_mark_eV": -2.0}, "Pt 5d": {"electrons_per_atom": 8.9, "centre_eV": -4.5, "lower_mark_eV": -6.7, "upper_mark_eV": -2.1}}, "states_at_the_fermi_level_per_eV_per_atom": 0.076, "mean_states_per_eV_per_atom_in_ranges_from_the_fermi_level": {"−1.5 to 0 eV": 0.27, "−0.3 to 0 eV": 0.04, "0 to 0.3 eV": 0.27, "0 to 1.5 eV": 1.12}, "shares_at_the_fermi_level_percent": {"Zr 4d": 28, "Pt 5d": 24, "Hf 5d": 9, "the rest": 40}, "states_at_the_fermi_level_per_eV_per_atom_of_its_element": {"Hf 5d": 0.08, "Zr 4d": 0.13, "Pt 5d": 0.024}}, "ground_state": {"method": "r²SCAN", "program": "our DFT code", "energy_above_hull_meV_per_atom": 11, "magnetic_order": "none"}, "notes_on_the_results": {"notes": ["Within 1.5 eV of the Fermi level the density of states, per eV and atom and averaged over about 0.1 eV, is highest (1.74) at +0.70 eV. It stays above half of that from +0.38 to +1.38 eV. Within 1.5 eV of the Fermi level it is lowest (0.026) at −0.45 eV.", "The rest of the states lies in shells that aren't named, such as most elements' outer s, or in no orbital, as between the atoms. At the Fermi level it is so large that the named shells are a poor description. Most metals' empty p shells aren't projected on, so their neighbours' counts and shares take in part of that weight."]}, "run_times": {"this_property": ["Our DFT code, r²SCAN single point with density of states (12 atoms, 243 k-points, 1,536-point k-mesh for the density of states): 25 s on 16 vCPUs (AMD EPYC)."]}}